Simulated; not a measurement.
{"formula": "K2NpMoO6", "space_group": "I4/mmm", "property": "altermagnetism and spin splitting", "method": {"name": "r²SCAN+U (U = 1 eV on Np and 2.7 eV on Mo)", "program": "dft", "known_error": "Its classing of a given order agreed with a second analysis for all 137 antiferromagnets in our tests, so it is as sure as the calculated order and structure."}, "notes": ["These values belong to the calculated collinear order, which may well not be the real one, and another order would have others.", "The values leave out spin–orbit coupling.", "The remaining notes are on the crystal's structure and ground state.", "The moments on neptunium are the spins alone, without the orbital moment, which opposes the spin and is usually as large or larger. The real moments on neptunium, and their order, may be quite different, or they may vanish.", "The gap in r²SCAN+U may be too narrow, but a U on Mo or W can also open a gap in a crystal that is really a metal.", "r²SCAN+U can choose the wrong magnetic order, or give one to a crystal that really has none.", "With a U, an order of the d orbitals can distort a crystal far more than it really does."], "values": {"is_altermagnet": false, "largest_spin_moment_within_a_sphere_μB": 1.01}, "structure": {"cell": {"a": 5.806, "c": 8.22}, "sites": [["K", "4d", 0, 0.5, 0.25], ["Np", "2a", 0, 0, 0], ["Mo", "2b", 0, 0, 0.5], ["O", "4e", 0, 0, 0.2452], ["O", "8h", 0.2567, 0.2567, 0]], "relaxed_in": "r²SCAN+U (U = 1 eV on Np and 2.7 eV on Mo)", "starting_structure": "a calculated one from the Alexandria database"}, "ground_state": {"method": "r²SCAN+U", "program": "dft", "energy_above_hull_meV_per_atom": 168, "magnetic_order": "antiferromagnetic"}, "notes_on_the_results": {"notes": ["In the calculated order, spins are opposed in 2/3 of the Mo–Np pairs at 4.11 Å and in 2/3 of the Mo–Mo pairs at 5.81 Å. The real crystal's pattern can be another.", "It isn't an altermagnet, since a translation takes one spin's atoms to the other's, which makes the two spins' bands the same at every k-point. None of the orders that were searched is one.", "The remaining notes are on the crystal's structure and ground state.", "The crystal's structure is within 0.1 Å of space group Fm-3m.", "The crystal's relaxation began in space group Fm-3m with 10 atoms in the primitive cell, and didn't keep that symmetry."]}}